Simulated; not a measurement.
{"formula": "La2CuO4", "space_group": "I4/mmm", "property": "shifts of the vibrations at Γ with pressure", "method": {"name": "harmonic modes at Γ, from force constants by displacements in r²SCAN, in cells with 1% less and more volume, with the shape and atoms relaxed, in the same magnetic order", "program": "The DFT code, with our own scripts for the modes and their slopes", "known_error": "We haven't tested a magnet's slopes against measurement, but in 14 insulators without moments, half of 62 measured slopes, all under 10 cm⁻¹ per GPa, were met within 0.4."}, "notes": ["A Grüneisen parameter is −d ln ν/d ln V, and a slope is that times the frequency over the bulk modulus, both at zero pressure and 0 K.", "In our tests, two codes' Grüneisen parameters differed by up to 0.15 for lines above 170 cm⁻¹, and mostly by up to 0.4 for those from 90 to 150, and none under 90 was compared. For a line near 90 cm⁻¹ that pressure softens fast, they were −5.9 and −4.4.", "Polar modes are taken at their transverse frequencies.", "The magnetic order lowers the symmetry, and so splits some lines. Their means are given.", "The remaining notes are on the crystal's structure and ground state.", "r²SCAN can choose the wrong magnetic order, or give one to a crystal that really has none."], "caution": "The crystal's structure or ground state is in some doubt; see the notes after the results.", "structure": {"cell": {"a": 3.993, "c": 12.612}, "sites": [["La", "4e", 0, 0, 0.3517], ["Cu", "2a", 0, 0, 0], ["O", "4c", 0, 0.5, 0], ["O", "4d", 0, 0.5, 0.25]], "relaxed_in": "r²SCAN", "starting_structure": "a calculated one from the Materials Project"}, "values": {"highest_mode_slope_cm-1_per_GPa": 3.4, "highest_mode_gruneisen_parameter": 0.94, "least_gruneisen_parameter_of_modes_from_50_cm-1": 0.94, "modes": [{"frequency_cm-1": 125, "symmetry": "Eg", "allowed_in": "Raman", "gruneisen_parameter": 1.5, "slope_cm-1_per_GPa": 1.4, "kinetic_energy_and_motion": "La 100%"}, {"frequency_cm-1": 127, "symmetry": "Eu", "allowed_in": "infrared", "gruneisen_parameter": 2.6, "slope_cm-1_per_GPa": 2.4, "kinetic_energy_and_motion": "Cu 55%, O 24%, La 21%"}, {"frequency_cm-1": 132, "symmetry": "A2u", "allowed_in": "infrared", "gruneisen_parameter": 2.0, "slope_cm-1_per_GPa": 1.9, "kinetic_energy_and_motion": "Cu 71%, La 23%"}, {"frequency_cm-1": 233, "symmetry": "A1g", "allowed_in": "Raman", "gruneisen_parameter": 1.13, "slope_cm-1_per_GPa": 1.9, "kinetic_energy_and_motion": "La 100%"}, {"frequency_cm-1": 251, "symmetry": "B2u", "allowed_in": "neither Raman nor infrared", "gruneisen_parameter": 2.7, "slope_cm-1_per_GPa": 4.9, "kinetic_energy_and_motion": "O 100%"}, {"frequency_cm-1": 262, "symmetry": "A2u", "allowed_in": "infrared", "gruneisen_parameter": 1.84, "slope_cm-1_per_GPa": 3.5, "kinetic_energy_and_motion": "O 81%"}, {"frequency_cm-1": 282, "symmetry": "Eu", "allowed_in": "infrared", "gruneisen_parameter": 2.23, "slope_cm-1_per_GPa": 4.6, "kinetic_energy_and_motion": "O 83%"}, {"frequency_cm-1": 293, "symmetry": "B1g", "allowed_in": "Raman", "gruneisen_parameter": 1.62, "slope_cm-1_per_GPa": 3.5, "kinetic_energy_and_motion": "O 100%"}, {"frequency_cm-1": 319, "symmetry": "Eu", "allowed_in": "infrared", "gruneisen_parameter": 1.98, "slope_cm-1_per_GPa": 4.6, "kinetic_energy_and_motion": "O 86%"}, {"frequency_cm-1": 439, "symmetry": "Eu", "allowed_in": "infrared", "gruneisen_parameter": 2.19, "slope_cm-1_per_GPa": 7.0, "kinetic_energy_and_motion": "O 92%; stretches Cu–O"}, {"frequency_cm-1": 458, "symmetry": "Eg", "allowed_in": "Raman", "gruneisen_parameter": 1.1, "slope_cm-1_per_GPa": 3.6, "kinetic_energy_and_motion": "O 100%"}, {"frequency_cm-1": 493, "symmetry": "A2u", "allowed_in": "infrared", "gruneisen_parameter": 0.94, "slope_cm-1_per_GPa": 3.4, "kinetic_energy_and_motion": "O 97%"}], "bulk_modulus_GPa": 138, "percent_change_of_axes_for_1_percent_of_volume": {"a": 0.28, "c": 0.44}}, "measured": ["Measured on La2CuO4 (Cmce): bulk modulus 113 GPa (single crystal, 297 K, from the measured stiffnesses, resonant ultrasound).", "Measured on La2CuO4 (orthorhombic, Cmce): bulk modulus 135 GPa (powder, neutron diffraction)."], "ground_state": {"method": "r²SCAN", "program": "dft", "energy_above_hull_meV_per_atom": 0, "magnetic_order": "antiferromagnetic"}, "notes_on_the_results": {"notes": ["A separate calculation of its harmonic spectrum, by frozen waves, found no imaginary mode at its own wavevectors.", "The remaining notes are on the crystal's structure and ground state.", "Without a U, the gap in r²SCAN of a compound with moments on an open d shell can be several times too narrow."]}, "run_times": {"this_property": ["r²SCAN relaxation in a fixed cell, 6 runs (14 atoms, 200 k-points, spin-polarised): from 8 s (1 step) to 13 s (3 steps) on 16 vCPUs (AMD EPYC), summing to 62 s.", "r²SCAN finite-difference Γ-point phonons with their ground state, 3 runs (14 atoms, 200 k-points, spin-polarised): 8.9 to 11 min each on 16 vCPUs (AMD EPYC), summing to 29 min.", "Together these used 7.9 vCPU-hours."]}}